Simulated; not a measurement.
{"formula": "KSrTiBr6", "space_group": "Cc", "property": "refractive index and optical absorption", "method": {"name": "r²SCAN+U+rVV10 by independent particles, moved to HSE06's gap, without excitons, local fields, phonons or spin–orbit coupling", "program": "dft", "known_error": "We have no test on magnets, and in our tests on 54 other crystals with direct gaps over 1.2 eV, it missed the refractive index measured below the gap by 3% on average."}, "notes": ["In a magnet one shift for all transitions is crude, and those within an ion's own shell, which colour many such crystals, are missing.", "The onsets share the error of HSE06's gap. In our tests on 44 magnetic insulators of 3d metals, HSE06 missed the measured gap, mostly an edge of absorption, by 0.7 eV on average, and was usually too wide.", "Coordinates of k are in the reciprocal axes of the conventional cell.", "The remaining notes are on the crystal's structure and ground state.", "In our tests on five chlorides and bromides, the gap in r²SCAN with a U was up to 1.5 eV too narrow.", "r²SCAN+U+rVV10 can choose the wrong magnetic order, or give one to a crystal that really has none.", "A U can give moments to a compound with one d electron that really has none, as it does the metal SrVO₃, and VO₂, whose ions really pair.", "With a U, an order of the d orbitals can distort a crystal far more than it really does."], "caution": "The crystal's structure or ground state is in some doubt; see the notes after the results.", "structure": {"cell": {"a": 7.225, "b": 12.719, "c": 12.039, "beta": 90.29}, "sites": [["K", "4a", 0, 0.0008, 0], ["Sr", "4a", 0.0039, 0.3344, 0.3029], ["Ti", "4a", 0.0039, 0.3329, 0.8562], ["Br", "4a", 0.0899, 0.1644, 0.7415], ["Br", "4a", 0.2036, 0.4591, 0.7381], ["Br", "4a", 0.206, 0.1296, 0.2394], ["Br", "4a", 0.2797, 0.2856, 0.9836], ["Br", "4a", 0.295, 0.2788, 0.4853], ["Br", "4a", 0.4366, 0.0045, 0.4822]], "relaxed_in": "r²SCAN+U+rVV10 (U = 1.4 eV on Ti)", "starting_structure": "a calculated one from the Alexandria database"}, "values": {"refractive_index_at_long_wavelengths": 1.88, "electronic_permittivity": 3.55, "refractive_index_at_589_nm": 1.94, "refractive_index_at_589_nm_by_polarisation": {"along c": 1.92, "along b": 1.95, "along a": 1.96}, "birefringence_at_long_wavelengths": 0.039, "birefringence_at_589_nm": 0.046, "abbe_number": null, "onset_of_direct_absorption_at_1_per_μm_eV": 2.72, "onset_above_band_gap_eV": 0.08, "onset_of_direct_absorption_at_10_per_μm_eV": 3.99, "direct_absorption_at_589_nm_per_μm": 0, "efficiency_of_an_ideal_solar_cell_0.5_μm_thick_by_direct_absorption_percent": 3.8}, "ground_state": {"method": "r²SCAN+U+rVV10", "program": "dft", "energy_above_hull_meV_per_atom": 37, "magnetic_order": "ferromagnetic", "kind_of_order_is_decided_in_this_method": false}, "notes_on_the_results": {"notes": ["Every transition is moved up by 0.93 eV, which makes the least direct gap 2.64 eV, as in HSE06. That is also its band gap.", "The transition across r²SCAN+U+rVV10's least direct gap, at the zone-boundary point k = (0, 1, 0), is forbidden or nearly so: its Kane energy 2|p|²/m is under 0.01 eV. The first transition at that point whose mean Kane energy is 1 eV or more lies 2.54 eV higher.", "Some polarisation reaches 1 per μm at 2.69 eV, and at 2.83 eV all of them do, a spread of 0.14 eV. The first polarisation lies at 14° from a and the last along c, 74° apart. In between, the strongest absorption falls back to 1.3 per μm, at 2.78 eV.", "Up to 10 eV, the mean ε₂, smoothed by 0.1 eV, has 5 peaks, of which the lowest in energy and the most prominent are 1.3 at 4.1 eV, 3.0 at 5.9 eV, 3.3 at 7.6 eV and 4.4 at 9.3 eV.", "The mean index rises by 0.0574 from 656 to 486 nm, for an Abbe number of 16.4, which doesn't count, since the crystal absorbs at or near those wavelengths.", "Sunlight (AM1.5G) offers 4.6 mA/cm² above the band gap of 2.64 eV, of which a film 500 nm thick on a mirror, with no reflection at its front, absorbs 1.8. With only the radiative loss of a perfect absorber with that gap, a film's efficiency would be 3.8%.", "The remaining notes are on the crystal's structure and ground state.", "The crystal's relaxation moved far from the starting structure.", "The crystal's relaxation began in space group P-31c with 18 atoms in the primitive cell, and didn't keep that symmetry.", "The magnetic order is undecided, since the lowest states are too close to rank with confidence. The spins lie 7.2 Å or more apart and hardly couple, so they would be paramagnetic at all but the lowest temperatures.", "The gap depends on the order: in r²SCAN+U+rVV10 and on the same k-points, another state, with opposed spins and no net moment, has a gap that is 0.06 eV wider."]}, "run_times": {"this_property": ["HSE06 single point with band energies (18 atoms, 18 k-points, bands at 4 k-points, spin-polarised): 2.0 min on 16 vCPUs (Intel Xeon).", "r²SCAN+U+rVV10 single point with independent-particle optics (18 atoms, 80 k-points, 191 bands, k·p interpolation between the k-points, spin-polarised): 3.1 min on 16 vCPUs (Intel Xeon).", "r²SCAN+U+rVV10 single point with independent-particle optics (18 atoms, 80 k-points, 1 k-point for the optics, 55 empty bands, spin-polarised): 3.1 min on 16 vCPUs (Intel Xeon).", "Together these used 2.2 vCPU-hours."]}}